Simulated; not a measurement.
{"formula": "ZrCr3Ge2", "space_group": "P6_3/mmc", "property": "relaxed structure and formation energy", "method": {"name": "r²SCAN", "program": "dft", "known_error": "On magnetic metals in our tests, it missed measured formation enthalpies by 0.08 eV per atom and volumes by 2% on average. Its competing phases and elements may have used any of our builds. Put on one zero, their energies agreed within 0.13 meV per atom in nine of ten, but about one magnetic run in fifty ended in another state."}, "notes": ["A learned potential took the relaxation's first steps, and DFT finished it. No distortion of lower symmetry was looked for, except any that an order of spins or orbitals brings, so the crystal may be unstable against one.", "The hull is built from a list of measured and predicted phases of these elements, in the same method. Most of those were relaxed by a learned potential and then loosely by DFT, which in a few left the potential's cell as it was.", "In our tests the cohesive energies of 22 transition metals missed by 0.4 eV per atom on average, and a compound carries its elements' errors in proportion.", "The states at the Fermi level are averaged over about 0.1 eV.", "A label such as Cr1 counts that element's sites, in the structure's order.", "The formation energy is relative to ω-Zr (lower in r²SCAN than its usual form), antiferromagnetic bcc Cr and diamond Ge.", "Our list of phases has no other structure of this formula, so none was compared.", "r²SCAN puts the magnetic metals Cr, Fe and Co too low in energy beside many of their compounds, so one that has been made can seem unstable, most of all where that element is among its competing phases. In our tests, the formation energies of CoSb, Co₂P, Zr₂Co, HfCo₂, FeGe, FeSi and Cr₃Si lay about 0.1 to 0.2 eV per atom above measured ones, but those of Pt's alloys with Cr or Fe (CrPt₃, FePt, FePt₃ and Fe₃Pt) lay about as far below.", "r²SCAN can give a metal moments that are too large, or that the real one lacks, and can choose the wrong order.", "r²SCAN's large moments on Cr made several metals' volumes over 5% too large in our tests."], "values": {"formation_energy_eV_per_atom": -0.23, "energy_above_hull_meV_per_atom": 91, "cohesive_energy_eV_per_atom": 4.22, "band_gap_eV": 0.0, "states_at_fermi_level_per_eV_per_atom": 0.41, "unenhanced_sommerfeld_coefficient_mJ_per_K2_per_mol_of_atoms": 0.96, "density_g_per_cm3": 6.94, "volume_Å3_per_atom": 15.65, "magnetic_order": "ferrimagnetic", "kind_of_order_is_decided_in_this_method": true, "net_moment_μB_per_formula_unit": 2.0, "dimensions_of_bonding": 3, "is_polar": false, "nearest_neighbours_Å": {"Cr–Ge": 2.49, "Cr–Cr": 2.54, "Zr–Ge": 2.83}, "neighbours": {"Zr": "6 Ge at 2.83 Å and 8 Cr (2 at 3.21 and 6 at 3.30 Å)", "Cr1": "6 Cr at 2.54 Å, 6 Ge at 2.90 Å and 2 Zr at 3.21 Å", "Cr2": "4 Ge (3 at 2.49 and 1 at 2.57 Å), 6 Cr (3 at 2.54 and 3 at 2.99 Å) and 3 Zr at 3.30 Å", "Ge": "7 Cr (3 at 2.49, 1 at 2.57 and 3 at 2.90 Å) and 3 Zr at 2.83 Å"}, "shortest_distances_of_other_pairs_Å": {"Ge–Ge": 3.08}, "lowest_mixture_of_other_formulas": [{"formula": "ZrCrGe2", "space_group": "Pbam", "share_of_atoms": 0.667, "formation_energy_eV_per_atom": -0.482, "structure_is_from": "the Materials Project"}, {"formula": "Cr", "share_of_atoms": 0.333}], "energy_above_that_mixture_meV_per_atom": 91}, "structure": {"cell": {"a": 4.112, "c": 12.822}, "sites": [["Zr", "2b", 0, 0, 0.25], ["Cr", "2a", 0, 0, 0], ["Cr", "4f", "1/3", "2/3", 0.0707], ["Ge", "4f", "1/3", "2/3", 0.6301]], "relaxed_in": "r²SCAN", "before_relaxation": {"source": "a guess, made by putting other elements into a known structure and scaling its cell", "space_group": "P6_3/mmc", "cell": {"a": 4.08, "c": 12.725}, "sites": [["Zr", "2b", 0, 0, 0.25], ["Cr", "2a", 0, 0, 0], ["Cr", "4f", "1/3", "2/3", 0.0725], ["Ge", "4f", "1/3", "2/3", 0.621]]}}, "run_times": {"relaxation_and_ground_state": ["The learned potential PET-OMat, first guess at the structure, which DFT may not use (12 atoms): 8 s on 4 vCPUs (AMD EPYC).", "r²SCAN single point (12 atoms, 72 k-points, spin-polarised): 3.3 min on 4 vCPUs (AMD EPYC).", "r²SCAN relaxation, 5 runs (spin-polarised): from 14 s (12 atoms, 243 k-points, 6 steps) to 73 s (24 atoms, 112 k-points, 10 steps) on 16 vCPUs (AMD EPYC), summing to 3.1 min.", "r²SCAN single point, 15 runs (12 atoms, 300 k-points, light settings): from 10 s to 49 s (spin-polarised) on 4 vCPUs (AMD EPYC), summing to 6.7 min.", "r²SCAN single point, 7 runs (spin-polarised): from 15 s (12 atoms, 576 k-points) to 41 s (24 atoms, 150 k-points, light settings) on 16 vCPUs, summing to 2.8 min.", "r²SCAN single point with band energies, 2 runs (12 atoms, 576 k-points, spin-polarised): 13 s (bands at 4 k-points) and 24 s (bands at 108 k-points) on 16 vCPUs (AMD EPYC).", "Together these used 2.4 vCPU-hours."]}}